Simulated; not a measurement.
{"formula": "Hg5In2Se8", "space_group": "I-4m2", "property": "electric field gradients and quadrupole couplings", "method": {"name": "r²SCAN+rVV10", "program": "dft", "known_error": "These runs use's own PAW data, which differ from the ground state's."}, "notes": ["The gradients are for atoms at rest. Vzz is the tensor's principal value of largest size. A coupling is the size of eQVzz/h, for the isotope's tabulated quadrupole moment Q (Stone, IAEA, INDC(NDS)-0833, 2021). A site's number counts its element's sites in the structure's order.", "Spin–orbit coupling is left out, which can move the gradients at and beside Hg and In. In our tests it moved some heavy elements' by next to nothing, and Bi's in Bi₂Se₃ by over half."], "caution": "The crystal's structure or ground state is in some doubt; see the notes after the results.", "values": {"sites": {"Hg1": {"Vzz_1e21_V_per_m2": 1.52, "asymmetry": 0.0, "Vzz_axis": "along c", "isotope": "201Hg", "quadrupole_coupling_size_MHz": 14.2, "highest_NQR_line_MHz": 7.1}, "Hg2": {"Vzz_1e21_V_per_m2": -22.6, "asymmetry": 0.73, "Vzz_axis": "at 24° to its shortest bond (to Se)", "isotope": "201Hg", "quadrupole_coupling_size_MHz": 212, "highest_NQR_line_MHz": 115}, "In": {"Vzz_1e21_V_per_m2": -4.23, "asymmetry": 0.12, "isotope": "115In", "quadrupole_coupling_size_MHz": 79.0, "highest_NQR_line_MHz": 13.2}, "Se1": {"Vzz_1e21_V_per_m2": -6.74, "asymmetry": 0.77}, "Se2": {"Vzz_1e21_V_per_m2": 8.06, "asymmetry": 0.17}}}, "structure": {"cell": {"a": 8.496, "c": 11.847}, "sites": [["Hg", "2a", 0, 0, 0], ["Hg", "8h", 0.2209, 0.7209, 0.25], ["In", "4f", 0, 0.5, -0.0029], ["Se", "8i", 0.2305, 0, 0.6021], ["Se", "8i", 0.2513, 0, 0.1334]], "relaxed_in": "r²SCAN+rVV10", "starting_structure": "a calculated one, made by putting other elements into a structure from the Materials Project or the Crystallography Open Database and relaxing it with the learned potential PET-OMat"}, "ground_state": {"method": "r²SCAN+rVV10", "program": "dft", "energy_above_hull_meV_per_atom": 9, "magnetic_order": "none"}, "notes_on_the_results": {"notes": ["We haven't compared a gradient at Hg1 and Hg2 with measurement, so the known error doesn't cover it.", "The remaining notes are on the crystal's structure and ground state.", "In r²SCAN+rVV10, a gap as narrow as this crystal's is often half the real one, or less."]}, "run_times": {"this_property": ["r²SCAN+rVV10 single point with electric field gradients (15 atoms, 5×5×5 k-mesh): 62 s on 4 vCPUs (Intel Xeon)."]}}